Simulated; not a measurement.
{"formula": "Bi2GeO5", "space_group": "Cmc2_1", "property": "point defect", "of": {"defect": "Pb on Bi's site"}, "method": {"name": "DD-RSH-CAM supercell at one k-point, with the atoms relaxed from where r²SCAN left them after a search in PBEsol, and corrected for its size, with r²SCAN's changes of energy in a larger supercell of 144 atoms", "program": "VASP 6.6.1, with our DFT code for the band gap and the permittivities, and pydefect 0.10.1 for the correction", "known_error": "Four deep acceptors' levels were 0.4 to 1.2 eV deeper than measured; those tests had no larger supercell and no relaxation in the hybrid."}, "notes": ["Charges from +1 to −1 were calculated, in a supercell of 64 atoms whose images lie 9.9 Å apart. There, at one mean-value k-point, away from Γ, VASP relaxed 17 defect structures with PBEsol, and then, with r²SCAN, the best at each charge that the defect held. A relaxation stops, often at its first step in the second functional, once it is predicted to gain under 4 meV more in the first or 8 meV in the second, and that gain is counted. One that runs out of steps may have up to 50 meV left. The size correction (after Kumagai and Oba) uses a static permittivity of 21 to 41 by axis.", "Spin–orbit coupling is left out, and could move a level in the 6p shell of Pb by half an eV or more, though hardly one in its 6s shell.", "Only the nearest neighbours are listed, so longer bonds may be left out.", "In our tests on nine oxides of Zn, Cd or main-group metals, DD-RSH-CAM's gap was always wider than the measured one, by 0.7 eV on average. So this gap may be too wide, and levels may lie nearer one edge or both than is given.", "The remaining notes are on the crystal's structure and ground state.", "With spin–orbit coupling a gap in r²SCAN is usually too narrow, so it needn't be nearer the real one than the gap without."], "caution": "The crystal's structure or ground state is in some doubt; see the notes after the results.", "structure": {"cell": {"a": 15.722, "b": 5.519, "c": 5.401}, "sites": [["Bi", "8b", 0.1684, 0.2193, 0], ["Ge", "4a", 0, 0.3138, 0.4578], ["O", "4a", 0, 0.4163, 0.7719], ["O", "8b", 0.0959, 0.1682, 0.4065], ["O", "8b", 0.2481, 0.0146, 0.7236]], "relaxed_in": "r²SCAN", "starting_structure": "a calculated one from the Materials Project"}, "values": {"host_band_gap_eV": 4.88, "stable_charges": [1, -1], "transition_levels": [{"charges": "+1/-1", "above_valence_band_eV": 1.68, "below_conduction_band_eV": 3.2}]}, "ground_state": {"method": "r²SCAN", "program": "our DFT code", "energy_above_hull_meV_per_atom": 9, "magnetic_order": "none"}, "notes_on_the_results": {"notes": ["VASP then relaxed the perfect cell and four of the defect's structures in DD-RSH-CAM, on the same lattice. The perfect cell's atoms moved by up to 0.16 Å, which gained 0.89 eV, and the defect's structures were given the same moves beforehand. The valence-band top is the perfect cell's highest level, moved by r²SCAN's step from its k-point to the true top. The gap of 4.88 eV is DD-RSH-CAM's by our DFT code on r²SCAN's structure, plus the 0.22 eV by which relaxing widened it at the cell's k-point. These values leave out spin–orbit coupling, which narrows the ground state's gap by 0.27 eV. DD-RSH-CAM's share of exact exchange falls from 100% at short range to 21% at long range, which is the inverse of the crystal's electronic permittivity, and is half way between at 0.4 Å.", "With r²SCAN, VASP also relaxed the states that are stable or nearly so in a larger supercell, of 144 atoms whose images lie 12.6 Å apart, and corrected them likewise. That changed their energies by +0.01 eV at +1, −0.01 eV at 0 and +0.02 eV at −1. DD-RSH-CAM wasn't run in that cell, and its energies at those charges are given the same changes.", "As the Fermi level rises through the gap, the defect's charge goes from +1 to −1. (+1/−1) lies 1.68 eV above the valence-band top and 3.20 eV below the conduction-band bottom. It takes more than one electron at once (negative U), and there the charge 0 lies 0.14 eV higher.", "Counting from the valence-band top, the study from r²SCAN's energies, in HSE06's gap of 3.8 eV, has (+1/−1) at 1.17 eV. That puts (+1/−1) 2.60 eV below HSE06's conduction-band bottom.", "At a charge of −1, it has 6 O at 2.33 to 2.76 Å, where Bi had 6 O at 2.11 to 2.74 Å. At a charge of +1, it has 5 O at 2.04 to 2.28 Å, where Bi had 5 O at 2.11 to 2.45 Å.", "The defect's own relaxation in DD-RSH-CAM gained 0.21 eV at +1, 0.03 eV at 0 and 0.03 eV at −1.", "The following capture's numbers are only for information, and aren't settled, since one of its two states isn't counted as stable. At a charge of 0 the defect can capture an electron from the conduction-band bottom, which frees 3.34 eV. The atoms then move, by 4.9 amu^½ Å in mass-weighted distance, and give 1.35 eV to phonons, so the emission peaks at 1.99 eV. Of that relaxation, 0.38 eV is the correction for the cell's size, mostly for the ions' polarisation beyond it. The motion and its forces are only those within the cell. By the forces that set off that motion, the phonons' mean energy is 56 meV, and so the Huang–Rhys factor is 24. That makes the band 0.65 eV wide at half its height in the cold, and 0.73 eV at 300 K. The two states' parabolas cross 0.74 eV up, which is the classical barrier to capture without light. Any error in DD-RSH-CAM's gap passes into these energies. This capture is at the level (0/−1), 1.54 eV above the valence-band top and 3.34 eV below the conduction-band bottom. That isn't among the levels above, since the state at a charge of 0 misses being stable by 0.14 eV where it comes nearest. In that state, with one unpaired electron and 80% of the atoms' spin on one Pb and three O, it has 5 O at 2.18 to 2.44 Å, where Bi had 5 O at 2.11 to 2.45 Å.", "The remaining notes are on the crystal's structure and ground state.", "Learned potentials relaxed some other structures of this formula and put them higher, and DFT didn't calculate them, so one may still be lower.", "Without spin–orbit coupling, a wide gap in r²SCAN of an oxide of Bi is typically within about 10% of the measured edge of absorption."]}, "run_times": {"this_property": ["Our DFT code, r²SCAN DFPT permittivity and Born charges with their ground state (16 atoms, 36 k-points, further k-points of its own for the field's response): 16 s on 16 vCPUs (AMD EPYC).", "Our DFT code, RPA@r²SCAN dielectric matrix at one q-point with its ground state (16 atoms, 4 k-points, 978 empty bands, 150 eV screening cutoff): 23 s on 16 vCPUs (AMD EPYC).", "Our DFT code, DD-RSH-CAM single point (16 atoms, 24 k-points): 42 s on 16 vCPUs (AMD EPYC).", "Our DFT code, DD-RSH-CAM's screened stand-in single point with band energies (16 atoms, 24 k-points, bands at 2 k-points): 55 s on 16 vCPUs (AMD EPYC).", "Our DFT code, r²SCAN single point (16 atoms, 36 k-points): 23 s on 4 vCPUs (Intel Xeon).", "Our DFT code, HSE06 single point with band energies (16 atoms, 24 k-points, bands at 2 k-points): 41 s on 16 vCPUs (AMD EPYC).", "Our DFT code, r²SCAN single point with band energies (16 atoms, 100 k-points, bands at 4 k-points): 21 s on 4 vCPUs (AMD EPYC).", "Our DFT code, r²SCAN DFPT Γ-point phonons, permittivity and Born charges with their ground state (16 atoms, 36 k-points, further k-points of its own for the field's response): 37 s on 16 vCPUs (AMD EPYC).", "Our DFT code, r²SCAN DFPT Γ-point phonons with their ground state (16 atoms, 200 k-points): 93 s on 16 vCPUs (AMD EPYC).", "pydefect, finite-size charge corrections, 30 runs: 2 to 4 s each on 4 vCPUs (AMD EPYC), summing to 71 s.", "Its runs, timed or not, include those on the perfect crystal, and the semilocal search for the defect's structures."]}}